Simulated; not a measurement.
{"material": "amorphous Si₀.₇Sc₀.₃O₁.₈₅ on Si", "family": "amorphous insulators on silicon, germanium and other cubic channels", "design": {"channel": "Si", "host": "Si", "guest": "Sc", "share": 0.3, "nitrogen": 0}, "what": "one periodic stack of amorphous Si₀.₇Sc₀.₃O₁.₈₅ and Si(001), with two interfaces", "formula": "Sc14O101Si120", "method": "A stack is periodic, with two abrupt interfaces on Si(001), and has no native oxide, interlayer, hydrogen or fixed charge. The insulator has just enough extra anions to take the electrons of the faces' cut bonds. The insulator was melted and quenched between the faces by the learned potential PET-MAD, with every mass set to 25 u, under restraints that keep the channel whole, its back bonds free of anions, the anions apart and the film unpolarised. Then r²SCAN relaxed it for up to about eight steps at one k-point, with the channel's inner planes held, and lined up the two sides by the potentials at their atoms. The insulator's edges are medians over 6 cells of the glass alone, which PET-MAD quenched and r²SCAN relaxed. They are from PBE0 with 1/ε∞ of exact exchange, in one snapshot of PET-MAD's zero-point and 300 K vibrations. The channel's edges are HSE06's at r²SCAN's lattice, with the valence edge raised as spin–orbit coupling raises r²SCAN's. The code is our DFT code, but for the channel's lattice and spin–orbit shift and the glass's ε∞, which are VASP's.", "check_against_measurements": {"summary": "This method failed its check, against internal photoemission from one group on 12 channels and photoemission from seven groups on silicon. Between channels, a change in the insulator's conduction edge over the channel's valence edge was 0.68 eV off (root mean square), where 0.5 was allowed and predicting no change gives 0.70. A change of insulator was 0.69 eV off for electrons, against 0.64, and 0.87 for holes, against 0.92. Without silica, both were about twice as far off as predicting no change. Against internal photoemission, the conduction edges of insulators other than silica lay 0.5 eV too low on silicon, on average, and 0.5 eV too high on germanium. Barriers for holes were 0.7 eV too high on average, and Al₂O₃'s and HfO₂'s on silicon 0.9 to 2.3 eV too high. Nine of the alloy channels weren't compared, SiGe among them. The channel's gap, which the barrier for electrons subtracts, is unchecked, as are the density, the permittivity and the bonds.", "properties": {}}, "caveats": ["The potential feels no long-range field, and it sets where the ions near the interface end up, and so the interface's dipole. Melting eight pairs again in r²SCAN moved their mean barriers by up to 0.7 eV, and the standard errors leave that out.", "A stack has a gap if r²SCAN gives it over 0.3 eV at its one k-point. The others are averaged in, and the mean is unsound if they are the majority.", "By our own rule, a cell is partly crystallised if its cations' strongest Bragg peak is over half a perfect crystal's. Glassy ones have 0.15 to 0.4 of it, and some lie between.", "The hybrid's gaps of these glasses can miss those of real films by about 2 eV either way. Silica's is 9.9 eV against a measured 8.9 (Afanas'ev and Stesmans, 2000)."], "against_photoemission": "This very pair wasn't compared. In the check's SiO₂ on Si, the insulator's conduction edge over the channel's valence edge is 0.11 eV below the median of 3 series of measurements (whose values span 0.2 eV), and the barrier for holes is 1.13 eV above the median of 5 series of measurements (whose values span 0.5 eV). This design may miss by another amount.", "this_stack": {"electron_barrier_ev": 1.56, "hole_barrier_ev": 5.58, "r2scan_gap_at_one_k_point_ev": 0.79}, "mean_of_all_stacks": {"electron_barrier_ev": 2.413, "hole_barrier_ev": 4.725, "percent_with_a_gap": 80.0}, "partly_crystallised": false, "strongest_bragg_peak_of_the_cations": 0.175, "mean_atom_of_the_channel_faces": {"bonds_to_insulator_anions": 2.062, "bonds_to_insulator_cations": 0.0, "bonds_along_the_face": 0.0, "share_with_under_four_bonds": 0.0}, "largest_force_left_ev_angstrom": 0.057, "quench_ps": 13.8, "structure_from_learned_potential": {"lattice_angstrom": [[10.88, 0.0, 0.0], [0.0, 10.88, 0.0], [0.0, 0.0, 33.536]], "sites_fractional": [["Si", 0.0249, 0.0246, 0.4051], ["Si", 0.2121, 0.2551, 0.4028], ["Si", 0.0195, 0.5215, 0.4004], ["Si", 0.2239, 0.7295, 0.4062], ["Si", 0.5264, 0.0195, 0.4103], ["Si", 0.7282, 0.2311, 0.4081], ["Si", 0.5122, 0.5115, 0.411], ["Si", 0.7213, 0.7216, 0.412], ["Si", 0.1187, 0.3835, 0.3574], ["Si", 0.3747, 0.1323, 0.3717], ["Si", 0.125, 0.8761, 0.3655], ["Si", 0.3742, 0.6229, 0.3685], ["Si", 0.6214, 0.3744, 0.3678], ["Si", 0.87, 0.1231, 0.3673], ["Si", 0.625, 0.8722, 0.369], ["Si", 0.8652, 0.6281, 0.3669], ["Si", 0.9924, 0.2462, 0.3236], ["Si", 0.2546, 0.0036, 0.3268], ["Si", 0.996, 0.7508, 0.3257], ["Si", 0.256, 0.505, 0.3232], ["Si", 0.4975, 0.2499, 0.3266], ["Si", 0.7485, 0.9961, 0.3261], ["Si", 0.4985, 0.75, 0.3268], ["Si", 0.748, 0.4976, 0.3257], ["Si", 0.125, 0.125, 0.2839], ["Si", 0.375, 0.375, 0.2839], ["Si", 0.125, 0.625, 0.2839], ["Si", 0.375, 0.875, 0.2839], ["Si", 0.625, 0.125, 0.2839], ["Si", 0.875, 0.375, 0.2839], ["Si", 0.625, 0.625, 0.2839], ["Si", 0.875, 0.875, 0.2839], ["Si", 0.0, 0.0, 0.2433], ["Si", 0.25, 0.25, 0.2433], ["Si", 0.0, 0.5, 0.2433], ["Si", 0.25, 0.75, 0.2433], ["Si", 0.5, 0.0, 0.2433], ["Si", 0.75, 0.25, 0.2433], ["Si", 0.5, 0.5, 0.2433], ["Si", 0.75, 0.75, 0.2433], ["Si", 0.125, 0.375, 0.2028], ["Si", 0.375, 0.125, 0.2028], ["Si", 0.125, 0.875, 0.2028], ["Si", 0.375, 0.625, 0.2028], ["Si", 0.625, 0.375, 0.2028], ["Si", 0.875, 0.125, 0.2028], ["Si", 0.625, 0.875, 0.2028], ["Si", 0.875, 0.625, 0.2028], ["Si", 0.0, 0.25, 0.1622], ["Si", 0.25, 0.0, 0.1622], ["Si", 0.0, 0.75, 0.1622], ["Si", 0.25, 0.5, 0.1622], ["Si", 0.5, 0.25, 0.1622], ["Si", 0.75, 0.0, 0.1622], ["Si", 0.5, 0.75, 0.1622], ["Si", 0.75, 0.5, 0.1622], ["Si", 0.125, 0.125, 0.1217], ["Si", 0.375, 0.375, 0.1217], ["Si", 0.125, 0.625, 0.1217], ["Si", 0.375, 0.875, 0.1217], ["Si", 0.625, 0.125, 0.1217], ["Si", 0.875, 0.375, 0.1217], ["Si", 0.625, 0.625, 0.1217], ["Si", 0.875, 0.875, 0.1217], ["Si", 0.0089, 0.9954, 0.08], ["Si", 0.2517, 0.2506, 0.0786], ["Si", 0.0064, 0.4972, 0.0812], ["Si", 0.2559, 0.747, 0.0805], ["Si", 0.4978, 0.999, 0.082], ["Si", 0.7528, 0.2502, 0.082], ["Si", 0.5025, 0.4946, 0.0806], ["Si", 0.7552, 0.7478, 0.0821], ["Si", 0.129, 0.3789, 0.0369], ["Si", 0.3858, 0.1284, 0.0391], ["Si", 0.1433, 0.8765, 0.0381], ["Si", 0.3809, 0.621, 0.0395], ["Si", 0.6403, 0.3823, 0.0405], ["Si", 0.8845, 0.128, 0.0428], ["Si", 0.6212, 0.8674, 0.0442], ["Si", 0.8869, 0.6278, 0.0422], ["Si", 0.971, 0.2809, 0.0004], ["Si", 0.2765, 0.9984, 0.9958], ["Si", 0.0266, 0.735, 0.001], ["Si", 0.2361, 0.5273, 0.9963], ["Si", 0.5427, 0.2318, 0.0025], ["Si", 0.7322, 0.0154, 0.011], ["Si", 0.542, 0.7098, 0.0017], ["Si", 0.7714, 0.5096, 0.9982], ["O", 0.4992, 0.0313, 0.8309], ["Si", 0.8709, 0.5161, 0.9098], ["O", 0.4624, 0.4564, 0.4534], ["Si", 0.7653, 0.5656, 0.7268], ["O", 0.4254, 0.0733, 0.5193], ["O", 0.6279, 0.1251, 0.4206], ["O", 0.9774, 0.0132, 0.9323], ["O", 0.2892, 0.1477, 0.8321], ["O", 0.9977, 0.3581, 0.7396], ["O", 0.0731, 0.955, 0.6498], ["O", 0.1443, 0.1281, 0.8953], ["Si", 0.252, 0.2083, 0.8745], ["Si", 0.4707, 0.3841, 0.4965], ["O", 0.2345, 0.1625, 0.5565], ["O", 0.9012, 0.5604, 0.7081], ["O", 0.7054, 0.3162, 0.8218], ["O", 0.0765, 0.7219, 0.7939], ["O", 0.4653, 0.4699, 0.5355], ["O", 0.0132, 0.9621, 0.7934], ["O", 0.1439, 0.8848, 0.5094], ["Si", 0.1499, 0.7083, 0.7517], ["Si", 0.4515, 0.251, 0.6478], ["Si", 0.1266, 0.0826, 0.6663], ["Si", 0.0798, 0.8488, 0.8193], ["O", 0.8171, 0.5519, 0.9521], ["O", 0.223, 0.6678, 0.5224], ["O", 0.9942, 0.4145, 0.8296], ["O", 0.5365, 0.5803, 0.7649], ["Si", 0.4112, 0.1219, 0.8053], ["Sc", 0.1993, 0.9899, 0.753], ["O", 0.6159, 0.8636, 0.7087], ["O", 0.0087, 0.9837, 0.4516], ["Sc", 0.804, 0.6528, 0.5038], ["O", 0.987, 0.4512, 0.442], ["O", 0.9776, 0.6628, 0.51], ["O", 0.6064, 0.8966, 0.6063], ["Si", 0.86, 0.7772, 0.8671], ["Si", 0.4243, 0.8388, 0.929], ["Si", 0.03, 0.2092, 0.7381], ["Si", 0.8877, 0.9025, 0.9424], ["O", 0.2941, 0.7396, 0.7538], ["O", 0.7819, 0.2883, 0.449], ["O", 0.863, 0.3796, 0.9953], ["O", 0.2271, 0.3763, 0.5931], ["O", 0.1774, 0.083, 0.9723], ["O", 0.5247, 0.3936, 0.6482], ["O", 0.6616, 0.542, 0.693], ["Si", 0.0854, 0.01, 0.4924], ["Si", 0.8736, 0.0238, 0.7879], ["Si", 0.6458, 0.8484, 0.5637], ["O", 0.1681, 0.5758, 0.8636], ["O", 0.3537, 0.5818, 0.618], ["Si", 0.3442, 0.6697, 0.6572], ["O", 0.1308, 0.6378, 0.9814], ["O", 0.6198, 0.5236, 0.8378], ["O", 0.649, 0.6101, 0.9967], ["O", 0.1954, 0.3429, 0.8688], ["Sc", 0.2068, 0.6277, 0.9173], ["O", 0.3168, 0.7719, 0.902], ["O", 0.5086, 0.2793, 0.958], ["Sc", 0.4122, 0.4224, 0.5879], ["Si", 0.3054, 0.1581, 0.5146], ["O", 0.0696, 0.5861, 0.5779], ["O", 0.5163, 0.3663, 0.724], ["O", 0.7655, 0.4776, 0.5001], ["O", 0.7838, 0.9374, 0.9733], ["O", 0.6131, 0.6189, 0.4204], ["O", 0.1543, 0.1735, 0.63], ["O", 0.7263, 0.7339, 0.5553], ["O", 0.3347, 0.2868, 0.676], ["O", 0.5001, 0.7867, 0.8022], ["Si", 0.0291, 0.4819, 0.7109], ["O", 0.4601, 0.248, 0.7857], ["Si", 0.1581, 0.2438, 0.5877], ["O", 0.1181, 0.1407, 0.4075], ["O", 0.0203, 0.2634, 0.489], ["O", 0.3726, 0.1989, 0.9021], ["O", 0.4932, 0.9561, 0.4534], ["O", 0.2076, 0.0958, 0.4839], ["Si", 0.6662, 0.4008, 0.8606], ["O", 0.0122, 0.2391, 0.9551], ["O", 0.8548, 0.8194, 0.6865], ["O", 0.2659, 0.7775, 0.45], ["Sc", 0.5719, 0.4047, 0.7806], ["O", 0.2204, 0.8956, 0.8209], ["O", 0.0137, 0.4682, 0.9074], ["O", 0.0192, 0.2615, 0.5701], ["O", 0.7583, 0.4651, 0.7629], ["O", 0.9136, 0.1655, 0.769], ["O", 0.5097, 0.8899, 0.8925], ["O", 0.3877, 0.8361, 0.513], ["O", 0.3547, 0.2898, 0.5004], ["Sc", 0.8711, 0.3475, 0.7953], ["O", 0.8088, 0.87, 0.9022], ["O", 0.5477, 0.3514, 0.8841], ["O", 0.4104, 0.8016, 0.6648], ["Si", 0.9569, 0.2105, 0.5291], ["Si", 0.2529, 0.7901, 0.4981], ["Sc", 0.5321, 0.9354, 0.6596], ["Si", 0.7604, 0.8403, 0.7219], ["O", 0.1007, 0.8291, 0.7264], ["O", 0.3624, 0.9343, 0.9609], ["O", 0.2427, 0.054, 0.6968], ["O", 0.1225, 0.465, 0.5088], ["O", 0.2866, 0.504, 0.9514], ["O", 0.2019, 0.3392, 0.4434], ["O", 0.8027, 0.9459, 0.7536], ["O", 0.7837, 0.4135, 0.8891], ["Si", 0.528, 0.4716, 0.6901], ["Si", 0.0859, 0.383, 0.471], ["O", 0.4419, 0.2423, 0.601], ["O", 0.5006, 0.7442, 0.9561], ["O", 0.1213, 0.5711, 0.7358], ["O", 0.3714, 0.0428, 0.7652], ["O", 0.8133, 0.247, 0.5265], ["Si", 0.0795, 0.1177, 0.9383], ["Si", 0.477, 0.9485, 0.501], ["O", 0.7468, 0.7048, 0.7475], ["O", 0.0741, 0.445, 0.6682], ["O", 0.9887, 0.0641, 0.5252], ["O", 0.12, 0.6249, 0.4143], ["O", 0.4231, 0.5849, 0.692], ["O", 0.7595, 0.7931, 0.833], ["Sc", 0.3953, 0.8648, 0.8425], ["Sc", 0.465, 0.7281, 0.7409], ["Si", 0.0922, 0.5971, 0.5304], ["O", 0.6147, 0.1295, 0.9024], ["O", 0.0003, 0.826, 0.8591], ["Sc", 0.6558, 0.0004, 0.8657], ["O", 0.1939, 0.6828, 0.6609], ["Sc", 0.3821, 0.1964, 0.7228], ["O", 0.1576, 0.1733, 0.7583], ["Sc", 0.1585, 0.5248, 0.6223], ["Si", 0.0915, 0.4491, 0.8644], ["Si", 0.7411, 0.3344, 0.4937], ["O", 0.6055, 0.9236, 0.5252], ["Sc", 0.0339, 0.8018, 0.6718], ["O", 0.7966, 0.0462, 0.8273], ["Sc", 0.6432, 0.6762, 0.8066], ["O", 0.775, 0.7543, 0.4549], ["O", 0.5954, 0.3025, 0.4971], ["O", 0.9696, 0.788, 0.9584], ["Si", 0.5144, 0.2342, 0.9121], ["O", 0.6365, 0.1172, 0.9941], ["O", 0.8681, 0.6379, 0.8818], ["O", 0.0181, 0.1472, 0.695], ["O", 0.5022, 0.1266, 0.6724]]}, "structure_after_r2scan": {"lattice_angstrom": [[10.88, 0.0, 0.0], [0.0, 10.88, 0.0], [0.0, 0.0, 33.536]], "sites_fractional": [["Si", 0.0266, 0.0234, 0.4033], ["Si", 0.2133, 0.2532, 0.4009], ["Si", 0.0202, 0.5215, 0.3989], ["Si", 0.2237, 0.7284, 0.4041], ["Si", 0.5255, 0.0212, 0.408], ["Si", 0.7279, 0.23, 0.4059], ["Si", 0.5131, 0.5104, 0.4085], ["Si", 0.7202, 0.7205, 0.4099], ["Si", 0.1189, 0.3829, 0.3566], ["Si", 0.3747, 0.1323, 0.3706], ["Si", 0.1256, 0.8754, 0.3642], ["Si", 0.3741, 0.6218, 0.3677], ["Si", 0.6221, 0.3736, 0.3665], ["Si", 0.8703, 0.1218, 0.3667], ["Si", 0.6237, 0.8719, 0.3683], ["Si", 0.8648, 0.627, 0.3664], ["Si", 0.9924, 0.2454, 0.3231], ["Si", 0.2545, 0.0036, 0.3259], ["Si", 0.9958, 0.7496, 0.325], ["Si", 0.2556, 0.5046, 0.3225], ["Si", 0.4976, 0.2494, 0.3256], ["Si", 0.7481, 0.9956, 0.3255], ["Si", 0.4983, 0.7493, 0.326], ["Si", 0.7483, 0.4975, 0.3249], ["Si", 0.125, 0.125, 0.2839], ["Si", 0.375, 0.375, 0.2839], ["Si", 0.125, 0.625, 0.2839], ["Si", 0.375, 0.875, 0.2839], ["Si", 0.625, 0.125, 0.2839], ["Si", 0.875, 0.375, 0.2839], ["Si", 0.625, 0.625, 0.2839], ["Si", 0.875, 0.875, 0.2839], ["Si", 0.0, 0.0, 0.2433], ["Si", 0.25, 0.25, 0.2433], ["Si", 0.0, 0.5, 0.2433], ["Si", 0.25, 0.75, 0.2433], ["Si", 0.5, 0.0, 0.2433], ["Si", 0.75, 0.25, 0.2433], ["Si", 0.5, 0.5, 0.2433], ["Si", 0.75, 0.75, 0.2433], ["Si", 0.125, 0.375, 0.2028], ["Si", 0.375, 0.125, 0.2028], ["Si", 0.125, 0.875, 0.2028], ["Si", 0.375, 0.625, 0.2028], ["Si", 0.625, 0.375, 0.2028], ["Si", 0.875, 0.125, 0.2028], ["Si", 0.625, 0.875, 0.2028], ["Si", 0.875, 0.625, 0.2028], ["Si", 0.0, 0.25, 0.1622], ["Si", 0.25, 0.0, 0.1622], ["Si", 0.0, 0.75, 0.1622], ["Si", 0.25, 0.5, 0.1622], ["Si", 0.5, 0.25, 0.1622], ["Si", 0.75, 0.0, 0.1622], ["Si", 0.5, 0.75, 0.1622], ["Si", 0.75, 0.5, 0.1622], ["Si", 0.125, 0.125, 0.1217], ["Si", 0.375, 0.375, 0.1217], ["Si", 0.125, 0.625, 0.1217], ["Si", 0.375, 0.875, 0.1217], ["Si", 0.625, 0.125, 0.1217], ["Si", 0.875, 0.375, 0.1217], ["Si", 0.625, 0.625, 0.1217], ["Si", 0.875, 0.875, 0.1217], ["Si", 0.0065, 0.9976, 0.0799], ["Si", 0.249, 0.2515, 0.0784], ["Si", 0.0044, 0.4987, 0.0808], ["Si", 0.2532, 0.7489, 0.0801], ["Si", 0.4965, 0.999, 0.0815], ["Si", 0.7505, 0.2516, 0.082], ["Si", 0.4999, 0.4961, 0.0804], ["Si", 0.7525, 0.7497, 0.0817], ["Si", 0.1233, 0.3775, 0.0357], ["Si", 0.3812, 0.128, 0.0385], ["Si", 0.1378, 0.8777, 0.0372], ["Si", 0.376, 0.6215, 0.0389], ["Si", 0.6353, 0.382, 0.0401], ["Si", 0.8801, 0.1282, 0.0425], ["Si", 0.6181, 0.8674, 0.0427], ["Si", 0.8814, 0.6271, 0.0417], ["Si", 0.9625, 0.2804, 0.9996], ["Si", 0.2704, 0.9997, 0.9952], ["Si", 0.0202, 0.7347, 0.0011], ["Si", 0.2302, 0.5267, 0.9962], ["Si", 0.5367, 0.2315, 0.0024], ["Si", 0.7272, 0.0187, 0.0104], ["Si", 0.5359, 0.7093, 0.0008], ["Si", 0.7644, 0.5084, 0.9983], ["O", 0.485, 0.0273, 0.8288], ["Si", 0.8591, 0.5152, 0.9093], ["O", 0.4613, 0.4515, 0.4506], ["Si", 0.7523, 0.566, 0.725], ["O", 0.4257, 0.0695, 0.5189], ["O", 0.6276, 0.1253, 0.4196], ["O", 0.9788, 0.0046, 0.9298], ["O", 0.2795, 0.1511, 0.8302], ["O", 0.9806, 0.358, 0.7372], ["O", 0.0679, 0.9561, 0.6491], ["O", 0.1314, 0.1342, 0.8932], ["Si", 0.2394, 0.2127, 0.8725], ["Si", 0.4707, 0.3827, 0.4938], ["O", 0.2335, 0.1583, 0.5557], ["O", 0.8851, 0.5576, 0.7044], ["O", 0.6927, 0.3183, 0.8206], ["O", 0.0601, 0.7221, 0.7913], ["O", 0.4652, 0.4728, 0.5322], ["O", 0.9934, 0.9613, 0.7911], ["O", 0.1469, 0.8822, 0.5086], ["Si", 0.1383, 0.7056, 0.7503], ["Si", 0.4479, 0.2521, 0.6442], ["Si", 0.1176, 0.0858, 0.6652], ["Si", 0.0633, 0.849, 0.8169], ["O", 0.8091, 0.5526, 0.9515], ["O", 0.2257, 0.6636, 0.5194], ["O", 0.9812, 0.421, 0.8272], ["O", 0.5274, 0.5812, 0.763], ["Si", 0.4005, 0.1219, 0.8036], ["Sc", 0.1835, 0.9961, 0.7533], ["O", 0.6071, 0.8607, 0.7047], ["O", 0.0128, 0.9788, 0.4498], ["Sc", 0.8068, 0.65, 0.5007], ["O", 0.9886, 0.4493, 0.4405], ["O", 0.9814, 0.6602, 0.5062], ["O", 0.6065, 0.8921, 0.6031], ["Si", 0.8483, 0.776, 0.8666], ["Si", 0.4153, 0.8379, 0.9285], ["Si", 0.0095, 0.2087, 0.7365], ["Si", 0.8825, 0.9011, 0.9419], ["O", 0.2839, 0.7215, 0.7534], ["O", 0.7818, 0.2886, 0.4469], ["O", 0.8543, 0.3774, 0.9922], ["O", 0.2218, 0.3738, 0.5912], ["O", 0.1762, 0.0848, 0.9695], ["O", 0.5184, 0.3949, 0.646], ["O", 0.6493, 0.545, 0.6911], ["Si", 0.0879, 0.0061, 0.4905], ["Si", 0.8545, 0.0247, 0.7862], ["Si", 0.6489, 0.8457, 0.5605], ["O", 0.1532, 0.5802, 0.8635], ["O", 0.344, 0.5803, 0.6152], ["Si", 0.3352, 0.67, 0.6537], ["O", 0.1254, 0.6385, 0.981], ["O", 0.6052, 0.5232, 0.8355], ["O", 0.6406, 0.6081, 0.9945], ["O", 0.1837, 0.3465, 0.864], ["Sc", 0.1954, 0.6289, 0.918], ["O", 0.3068, 0.7737, 0.9009], ["O", 0.4992, 0.2805, 0.9576], ["Sc", 0.4062, 0.4244, 0.5834], ["Si", 0.3063, 0.1551, 0.5138], ["O", 0.0699, 0.5852, 0.5748], ["O", 0.505, 0.3697, 0.7222], ["O", 0.767, 0.4742, 0.4994], ["O", 0.7804, 0.946, 0.9716], ["O", 0.6129, 0.6171, 0.4197], ["O", 0.1462, 0.174, 0.6284], ["O", 0.7324, 0.7336, 0.5526], ["O", 0.3312, 0.2839, 0.6729], ["O", 0.4851, 0.7856, 0.8011], ["Si", 0.0129, 0.4803, 0.7081], ["O", 0.4551, 0.2444, 0.783], ["Si", 0.1538, 0.2411, 0.5855], ["O", 0.1185, 0.1401, 0.407], ["O", 0.0205, 0.2605, 0.4867], ["O", 0.3585, 0.2051, 0.9007], ["O", 0.4897, 0.9586, 0.4513], ["O", 0.2095, 0.0935, 0.4828], ["Si", 0.6522, 0.4021, 0.8597], ["O", 0.0011, 0.2338, 0.9542], ["O", 0.8508, 0.8207, 0.6863], ["O", 0.2661, 0.7791, 0.4478], ["Sc", 0.5603, 0.4058, 0.7793], ["O", 0.2045, 0.8967, 0.817], ["O", 0.0001, 0.4629, 0.9055], ["O", 0.016, 0.2586, 0.5676], ["O", 0.7456, 0.4651, 0.7609], ["O", 0.8904, 0.1657, 0.7661], ["O", 0.4985, 0.8893, 0.8909], ["O", 0.3897, 0.8328, 0.5108], ["O", 0.3556, 0.2881, 0.5009], ["Sc", 0.8577, 0.3494, 0.7944], ["O", 0.8006, 0.8688, 0.9018], ["O", 0.5332, 0.3542, 0.8828], ["O", 0.4006, 0.8031, 0.659], ["Si", 0.9559, 0.2065, 0.5262], ["Si", 0.2548, 0.7876, 0.4958], ["Sc", 0.5267, 0.932, 0.6548], ["Si", 0.7498, 0.8398, 0.7199], ["O", 0.0994, 0.8302, 0.7249], ["O", 0.356, 0.9349, 0.9599], ["O", 0.2318, 0.0619, 0.6966], ["O", 0.1242, 0.46, 0.5072], ["O", 0.2765, 0.5046, 0.9501], ["O", 0.2052, 0.3361, 0.4421], ["O", 0.783, 0.9476, 0.7518], ["O", 0.7697, 0.4157, 0.8877], ["Si", 0.5174, 0.4733, 0.6877], ["Si", 0.0876, 0.3798, 0.4688], ["O", 0.4397, 0.2456, 0.5973], ["O", 0.4927, 0.7426, 0.9546], ["O", 0.1024, 0.5719, 0.7329], ["O", 0.3578, 0.0453, 0.7631], ["O", 0.8122, 0.2418, 0.5238], ["Si", 0.0725, 0.1161, 0.9371], ["Si", 0.4769, 0.9468, 0.4987], ["O", 0.7366, 0.7051, 0.7458], ["O", 0.0617, 0.4427, 0.6659], ["O", 0.9902, 0.0607, 0.5231], ["O", 0.1203, 0.6244, 0.4136], ["O", 0.4135, 0.5872, 0.6889], ["O", 0.7476, 0.7914, 0.8323], ["Sc", 0.3802, 0.8637, 0.8422], ["Sc", 0.4534, 0.727, 0.7405], ["Si", 0.0944, 0.594, 0.5271], ["O", 0.5979, 0.1327, 0.9001], ["O", 0.9872, 0.8258, 0.857], ["Sc", 0.6406, 0.0011, 0.8657], ["O", 0.1855, 0.6814, 0.6586], ["Sc", 0.3818, 0.1921, 0.719], ["O", 0.1315, 0.1711, 0.7594], ["Sc", 0.1505, 0.5212, 0.62], ["Si", 0.0785, 0.4525, 0.8629], ["Si", 0.7408, 0.3319, 0.4916], ["O", 0.6065, 0.92, 0.5223], ["Sc", 0.0293, 0.8023, 0.6705], ["O", 0.7784, 0.0475, 0.8256], ["Sc", 0.6302, 0.6774, 0.806], ["O", 0.7745, 0.7526, 0.4532], ["O", 0.595, 0.3013, 0.4954], ["O", 0.9605, 0.7842, 0.9579], ["Si", 0.4998, 0.2383, 0.9118], ["O", 0.6328, 0.1201, 0.9919], ["O", 0.8579, 0.6364, 0.8805], ["O", 0.0057, 0.1485, 0.6929], ["O", 0.4984, 0.1263, 0.6686]]}, "definitions": "The barrier for holes is the channel's valence edge less the insulator's, and that for electrons is the insulator's conduction edge less the channel's. By our own rule, the glass's valence edge passes over one filled level for every 20 anions, which in oxides usually puts it 0.2 to 0.7 eV under the highest, and with nitrogen can put it further. Its conduction edge passes over up to as many empty levels that are spread over fewer than ten atoms.", "run_times": ["r²SCAN and HSE06 on the channel's crystal in our DFT code (8 atoms): 26 s on 16 vCPUs (Intel Xeon).", "melt, quench and vibrations of the glass with PET-MAD, 6 runs (114 atoms): 978 to 2,525 s each on 4 vCPUs (AMD EPYC, Intel Xeon).", "r²SCAN relaxation of the glass in our DFT code, 6 runs (114 atoms): 125 to 663 s each on 16 vCPUs (AMD EPYC, Intel Xeon).", "levels of the glass in our DFT code, once with HSE06 and twice with dielectric-dependent PBE0, 6 runs (114 atoms): 268 to 544 s each on 16 vCPUs (AMD EPYC, Intel Xeon).", "melt and quench of the insulator on the channel with PET-MAD, 10 runs (235 atoms): 844 to 1,925 s each on 16 vCPUs (AMD EPYC, Intel Xeon).", "r²SCAN relaxation of the stack in our DFT code, 10 runs (235 atoms): 101 to 236 s each on 16 vCPUs (AMD EPYC, Intel Xeon)."]}